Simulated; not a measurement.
{"series": "Exchange of hydroxide, oxide or water for C₆H₆O₂, to give B(III) with 1 × catecholate, at a net charge of q", "what_changes": "the net charge q, by protons", "about": "These values are gathered from the members' own records, and the series may have further members that aren't given here. A pair of members is compared in the methods that have both. The methods disagree on it if two put it in opposite orders, each by more than any stated margin, and it's otherwise too close to tell if one is within that margin. Signs are counted likewise. A percentage is null where the mean size is within the margin. Agreement between methods doesn't show that they're right.", "quantities": [{"quantity": "log₁₀ K of exchange, with 12 outer waters", "methods_and_checks": ["Single points in def2-TZVPD and SMD water, with any CCSD(T) in a local approximation (DLPNO) and near its basis limit, on B3LYP-D4's structures and vibrations of the lowest forms that a learned potential proposed, at 25 °C. Any CCSD(T) has ωB97M-V's outer waters. All methods share their arrangements, which scatter by about 6 kJ/mol a solute, so small differences between members may be chance. We found too few measured constants of this sort to check it. As a rough guide, this is the check of our binding constants. Against 553 binding constants that were measured, or follow from measured constants, ωB97M-V's values with 12 outer waters were 2.5 powers of ten off on average (50% of their mean size), with a mean error of +1.8."], "members": [{"member": "q = 0", "note": "[B(OH)₃] + C₆H₆O₂ ⇌ [B(C₆H₅O₂)(OH)₂] + H₂O.", "ωB97M-V": -1.9, "PBE0-D3(BJ)": -2.0, "r²SCAN-D4": -2.5, "CCSD(T)": -1.7}, {"member": "q = −1", "note": "[B(OH)₄]⁻ + C₆H₆O₂ ⇌ [B(C₆H₄O₂)(OH)₂]⁻ + 2 H₂O.", "ωB97M-V": 4.4, "PBE0-D3(BJ)": 5.9, "r²SCAN-D4": 4.6, "CCSD(T)": 5.2}], "agreement": {"margin": 0.5, "all methods": {"on_each_member's_sign": {"agree": 2, "disagree": 0}, "on_each_pair's_order": {"agree": 1, "disagree": 0}}, "PBE0-D3(BJ) against ωB97M-V": {"on_each_member's_sign": {"agree": 2, "disagree": 0}, "on_each_pair's_order": {"agree": 1, "disagree": 0}, "mean_difference": 0.7, "mean_absolute_difference_as_percent_of_the_mean_size": 25.4, "mean_absolute_difference_in_changes_between_members_as_percent_of_their_mean_size": 25.4}, "r²SCAN-D4 against ωB97M-V": {"on_each_member's_sign": {"agree": 2, "disagree": 0}, "on_each_pair's_order": {"agree": 1, "disagree": 0}, "mean_difference": -0.2, "mean_absolute_difference_as_percent_of_the_mean_size": 12.7, "mean_absolute_difference_in_changes_between_members_as_percent_of_their_mean_size": 12.7}, "CCSD(T) against ωB97M-V": {"on_each_member's_sign": {"agree": 2, "disagree": 0}, "on_each_pair's_order": {"agree": 1, "disagree": 0}, "mean_difference": 0.5, "mean_absolute_difference_as_percent_of_the_mean_size": 15.9, "mean_absolute_difference_in_changes_between_members_as_percent_of_their_mean_size": 9.5}}}, {"quantity": "log₁₀ K of exchange, with no outer waters", "methods_and_checks": ["Single points in def2-TZVPD and SMD water, with any CCSD(T) in a local approximation (DLPNO) and near its basis limit, on B3LYP-D4's structures and vibrations of the lowest forms that a learned potential proposed, at 25 °C. Each species' form was chosen by ωB97M-V, allowing for outer waters, and so needn't be its lowest without them, or in another method. We found too few measured constants of this sort to check it. As a rough guide, this is the check of our binding constants. Against 553 binding constants that were measured, or follow from measured constants, ωB97M-V's values with no outer waters were 9.3 powers of ten off on average (185% of their mean size), with a mean error of +9.3."], "members": [{"member": "q = 0", "note": "[B(OH)₃] + C₆H₆O₂ ⇌ [B(C₆H₅O₂)(OH)₂] + H₂O.", "ωB97M-V": -4.1, "PBE0-D3(BJ)": -4.8, "r²SCAN-D4": -4.8, "LC-ωPBE-D3(BJ)": -4.4, "CCSD(T)": -4.0}, {"member": "q = −1", "note": "[B(OH)₄]⁻ + C₆H₆O₂ ⇌ [B(C₆H₄O₂)(OH)₂]⁻ + 2 H₂O.", "ωB97M-V": 6.9, "PBE0-D3(BJ)": 7.3, "r²SCAN-D4": 7.1, "LC-ωPBE-D3(BJ)": 7.5, "CCSD(T)": 7.8}], "agreement": {"margin": 0.5, "all methods": {"on_each_member's_sign": {"agree": 2, "disagree": 0}, "on_each_pair's_order": {"agree": 1, "disagree": 0}}, "PBE0-D3(BJ) against ωB97M-V": {"on_each_member's_sign": {"agree": 2, "disagree": 0}, "on_each_pair's_order": {"agree": 1, "disagree": 0}, "mean_difference": -0.15, "mean_absolute_difference_as_percent_of_the_mean_size": 10.0, "mean_absolute_difference_in_changes_between_members_as_percent_of_their_mean_size": 10.0}, "r²SCAN-D4 against ωB97M-V": {"on_each_member's_sign": {"agree": 2, "disagree": 0}, "on_each_pair's_order": {"agree": 1, "disagree": 0}, "mean_difference": -0.25, "mean_absolute_difference_as_percent_of_the_mean_size": 8.2, "mean_absolute_difference_in_changes_between_members_as_percent_of_their_mean_size": 8.2}, "LC-ωPBE-D3(BJ) against ωB97M-V": {"on_each_member's_sign": {"agree": 2, "disagree": 0}, "on_each_pair's_order": {"agree": 1, "disagree": 0}, "mean_difference": 0.15, "mean_absolute_difference_as_percent_of_the_mean_size": 8.2, "mean_absolute_difference_in_changes_between_members_as_percent_of_their_mean_size": 8.2}, "CCSD(T) against ωB97M-V": {"on_each_member's_sign": {"agree": 2, "disagree": 0}, "on_each_pair's_order": {"agree": 1, "disagree": 0}, "mean_difference": 0.5, "mean_absolute_difference_as_percent_of_the_mean_size": 9.1, "mean_absolute_difference_in_changes_between_members_as_percent_of_their_mean_size": 7.3}}}, {"quantity": "the product's shortest bond from the centre to that ligand, in Å", "methods_and_checks": ["B3LYP-D4 in C-PCM water, with no outer waters. Each species' form was chosen by ωB97M-V, allowing for outer waters, and so needn't be its lowest without them, or in another method."], "members": [{"member": "q = 0", "note": "In [B(C₆H₅O₂)(OH)₂].", "B3LYP-D4": 1.379}, {"member": "q = −1", "note": "In [B(C₆H₄O₂)(OH)₂]⁻.", "B3LYP-D4": 1.516}]}]}